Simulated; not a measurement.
{"formula": "CdS2O7", "space_group": "P2_1/c", "property": "band gap under pressure", "method": {"name": "r²SCAN, from cells of slightly less and more volume with the shape and atoms relaxed, at 0 K", "program": "dft", "known_error": "In our tests of r²SCAN on nine mostly stiff crystals without moments, the gap's dE/d ln V was on average 1.0 eV from the measured one and its dE/dP 7 meV per GPa, though a soft crystal's error per GPa can be many times that."}, "notes": ["The remaining notes are on the crystal's structure and ground state.", "The gap in r²SCAN is typically 20 to 30% too narrow, by our tests."], "values": {"gap_slope_with_pressure_meV_per_GPa": 58.1, "gap_slope_with_log_volume_eV": -1.15, "least_direct_gap_slope_with_log_volume_eV": -1.67, "hydrostatic_bulk_modulus_GPa": 19.8}, "structure": {"cell": {"a": 5.201, "b": 13.012, "c": 9.682, "beta": 121.1}, "sites": [["Cd", "4e", 0.1337, 0.1534, 0.3299], ["S", "4e", 0.2774, 0.6825, 0.5877], ["S", "4e", 0.3654, 0.0228, 0.6914], ["O", "4e", 0.0055, 0.6726, 0.432], ["O", "4e", 0.1824, 0.5129, 0.2547], ["O", "4e", 0.2367, 0.1099, 0.5832], ["O", "4e", 0.238, 0.7412, 0.7028], ["O", "4e", 0.3254, 0.5636, 0.6516], ["O", "4e", 0.4555, 0.209, 0.9158], ["O", "4e", 0.4718, 0.5583, 0.1313]], "relaxed_in": "r²SCAN", "starting_structure": "a calculated one from the Materials Project"}, "ground_state": {"method": "r²SCAN", "program": "dft", "energy_above_hull_meV_per_atom": 0, "band_gap_eV": 5.05, "magnetic_order": "none"}, "notes_on_the_results": {"notes": ["With 2% less and more volume (steps of 0.02 in ln V), and the shape and atoms relaxed, the pressure changes by +0.42 and −0.37 GPa, which is a bulk modulus of 19.8 GPa. Each 1% of volume changes a by 0.38%, b by 0.20% and c by 0.51%, and the angles too.", "The r²SCAN gap changes by +24 meV when squeezed and by −22 meV when stretched, so dE/d ln V is −1.15 eV and dE/dP is 58.1 meV per GPa.", "The least direct gap changes by +34 meV when squeezed and by −33 meV when stretched, so its dE/d ln V is −1.67 eV and its dE/dP is 84.1 meV per GPa."]}, "run_times": {"this_property": ["r²SCAN relaxation in a fixed cell, 7 runs (40 atoms, 72 k-points): from 25 s (4 steps) to 4.5 min (7 steps) on 16 vCPUs, summing to 11 min.", "r²SCAN single point with band energies, 3 runs (40 atoms, 24 k-points, bands at 35 k-points): 22 to 39 s each on 16 vCPUs, summing to 97 s.", "Together these used 3.5 vCPU-hours."]}}